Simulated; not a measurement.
{"formula": "Sr2Mn3As2O2", "space_group": "I4/mmm", "property": "Bader charges", "method": {"name": "r²SCAN, with Bader's analysis of the density", "program": "our DFT code", "known_error": "In our tests on over 100 crystals, our DFT code's and VASP's mean charges of an element differed by 0.01 e in the median, and by about 0.3 e at most, in perchlorates, where our DFT code's match a calculation with all the electrons."}, "notes": ["Sites are numbered by element in the order of the structure's list, and are given only where an element's atoms differ by 0.05 e or more.", "A Bader charge is not an oxidation state: in a salt it's usually smaller, and in an alloy it also counts how the atoms share the space.", "Our own script averages the atoms' charges, and gives any maximum of the density on a bond between two like atoms of a non-metal or metalloid to those atoms.", "Electrons between the atoms, as in an electride, count as an atom's unless the density has a maximum there.", "The remaining notes are on the crystal's structure and ground state.", "r²SCAN can give a metal moments that are too large, or that the real one lacks, and can choose the wrong order.", "r²SCAN's large moments on Mn made several metals' volumes over 5% too large in our tests."], "caution": "The crystal's structure or ground state is in some doubt; see the notes after the results.", "structure": {"cell": {"a": 4.113, "c": 18.816}, "sites": [["Sr", "4e", 0, 0, 0.4129], ["Mn", "2a", 0, 0, 0], ["Mn", "4d", 0, 0.5, 0.25], ["As", "4e", 0, 0, 0.1699], ["O", "4c", 0, 0.5, 0]], "relaxed_in": "r²SCAN", "starting_structure": "a calculated one from the Materials Project"}, "values": {"mean_charges_e": {"Sr": 1.51, "Mn": 0.94, "As": -1.5, "O": -1.43}, "charges_of_unlike_sites_e": {"Mn1": 1.39, "Mn2": 0.72}, "mean_basin_volumes_Å3": {"Sr": 17.1, "Mn": 13.0, "As": 29.2, "O": 13.7}}, "ground_state": {"method": "r²SCAN", "program": "our DFT code", "energy_above_hull_meV_per_atom": 0, "magnetic_order": "antiferromagnetic"}, "notes_on_the_results": {"notes": ["The remaining notes are on the crystal's structure and ground state.", "In its magnetic order, a distortion strains the crystal by up to 0.2%, which is averaged out in the structure that is given."]}, "run_times": {"this_property": ["Our DFT code, r²SCAN single point with Bader charges (18 atoms, 288 k-points, spin-polarised): 58 s on 16 vCPUs (Intel Xeon)."]}}